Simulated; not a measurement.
{"formula": "Y3CuSnS7", "space_group": "P6_3", "property": "vacancy", "of": {"defect": "Y vacancy", "charge": 0}, "method": {"name": "r²SCAN supercell, relaxed in a fixed cell", "program": "dft", "known_error": "In 25 pure metals the vacancy's energy was 0.3 eV from the measured one on average and up to 1.1 eV off, and five vacancies other than O's in compounds with a gap were 0.2 to 1.1 eV too low; no alloy or metallic compound was checked, and of magnetic compounds only two oxides, whose O vacancies were 0.3 and 0.9 eV too high."}, "notes": ["Only the neutral defect was calculated, though in a crystal with a gap a charged one may cost less.", "The values leave out spin–orbit coupling.", "The remaining notes are on the crystal's structure and ground state.", "r²SCAN puts Cu's and Ag's filled d levels too high, so such a compound's gap is typically 0.6 to 1.1 eV too narrow, and can close."], "values": {"formation_energy_with_its_atom_put_in_its_element_eV": null, "element_as": null, "change_of_net_moment_muB": null}, "structure": {"cell": {"a": 9.736, "c": 6.259}, "sites": [["Y", "6c", 0.1526, 0.3602, 0], ["Cu", "2a", 0, 0, 0.3847], ["Sn", "2b", "1/3", "2/3", 0.5648], ["S", "2b", "1/3", "2/3", 0.184], ["S", "6c", 0.0831, 0.5612, 0.7449], ["S", "6c", 0.1161, 0.2607, 0.4173]], "relaxed_in": "r²SCAN", "starting_structure": "a calculated one from the Materials Project"}, "ground_state": {"method": "r²SCAN", "program": "dft", "energy_above_hull_meV_per_atom": 15, "magnetic_order": "none"}, "notes_on_the_results": {"notes": ["Its energy isn't settled. Of the 49 atoms over 5.0 Å away, it moves 1 by more than the 0.5 Å that is allowed. The largest such move is Cu's 0.71 Å, so the supercell may be too small for it, or the crystal unstable. It changes the moments of atoms over 5.0 Å away by up to 0.3 μB, so either its own holes or electrons have settled far from it, or the whole supercell has turned magnetic. In a supercell of 72 atoms that repeats every 11.6 Å, the calculation gave 8.35 eV for the vacancy, against hcp Y (space group P6_3/mmc, ferromagnetic in r²SCAN, unlike the real metal; the moments lower that metal by about 40 meV per Y atom). That is after 0.09 eV was taken off, by an estimate, for electrons or holes that crowd the bands. The cell's net moment changed by 2.73 μB. A lone vacancy's energy in this crystal may be very different, so nothing here counts as a value. A learned potential (PET-OMat) gave DFT its first guess. Eight further starting structures for DFT had a new bond between two of the vacancy's anions, or one anion moved into the empty site. Those gave no clearly lower form."]}, "run_times": {"this_property": ["The learned potential PET-OMat, relaxations of a supercell with a vacancy (71 atoms, 1 defect position): 78 s on 16 vCPUs (AMD EPYC).", "r²SCAN relaxation in a fixed cell, 24 runs (4 k-points): from 28 s (71 atoms, 5 steps) to 2.8 min (71 atoms, spin-polarised, 7 steps) on 16 vCPUs, summing to 30 min.", "r²SCAN single point, 28 runs (71 atoms, spin-polarised): from 21 s (4 k-points) to 7.4 min (3×3×3 k-mesh) on 16 vCPUs, summing to 33 min.", "r²SCAN single point, 2 runs (24 atoms): 15 s (12 k-points) and 54 s (81 k-points) on 4 vCPUs (Intel Xeon).", "Together these used 17 vCPU-hours.", "Its runs, timed or not, include those on the perfect crystal, but not any shared ones behind its element's energy."]}}